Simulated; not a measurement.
{"property": "binding of a point defect to a dislocation", "host": "Ge", "host_structure": "diamond-cubic", "dislocation": "perfect screw dislocation", "burgers_vector": "1/2⟨110⟩, 4.02 Å long", "line": "⟨110⟩", "form": "glide set, reconstructed with a double period, which in r²SCAN lies 0.06 eV/Å above the lowest form found", "defect": "Bi in place of Ge", "series": ["Substitutes for Ge, and its vacancy, at the perfect screw dislocation (glide set) in Ge, by defect", "Bi in place of Ge at the dislocations of Ge, by dislocation", "Substitutional Bi at the perfect screw dislocation (glide set) in diamond-cubic elements, by host"], "definition": "The defect's energy in the perfect crystal less that at its best place found at the core, each over the same cell without it, so that a positive value means attraction. The defect is defined by the atoms added and removed, and may take any shape. The main value has the Fermi level 48% of the way up each method's own gap, which is about as near to the middle as the clean cores stay neutral in HSE06, and on each side the charge that HSE06 makes stable there, among those found. The cores' own bands keep their filling.", "cell": "A periodic cell of 576 atoms, 16.1 Å long along the line, has two straight dislocations of opposite sign. Each lies 20 Å from the nearest other, and the cell was strained to cancel its mean stress, except along the line. They were begun undissociated, and the cell is too small for widely split partials. One dislocation takes the defect.", "method": "Plane-wave PAW DFT in our DFT code, at 0 K, with no vibrations or spin–orbit coupling. Every run has a cutoff of 330 eV (the middle of its fade, and below the program's default for many elements), with our DFT code's larger frozen core for Ge, and Gaussian smearing of 0.01 eV. r²SCAN relaxed the structures, at its own lattice. The values in HSE06 and a dielectric-dependent r²SCAN hybrid (5.6% exact exchange, which is 1/ε∞ in r²SCAN) are single points on those. Each supercell's energy follows our DFT code's search for lower electronic states, magnetic ones included. The reference is a perfect supercell of 576 atoms with the same length along the line. Forces are under 0.02 eV/Å, at the k-point (¼, ¼, ¼). Charged cells have Kumagai and Oba's correction, with r²SCAN's static permittivity (a mean of 17.7), and the two cells are aligned by the potential at the atoms farthest from the cores. A charge counts only where our own test finds its carriers bound to the defect, and not spread through the cell or along a core. A carrier that only a hybrid's own relaxation would trap is missed.", "search": "At the core the learned potential PET-MAD made 63 relaxations, from unlike sites and from random leaps. At each charge of the main search another learned potential relaxed 43 starts. DFT relaxed 19 structures: the lowest of those and some sites picked for their strain or bonding, and at other charges its own lowest and some with a bond opened. The perfect crystal was searched likewise, with 3 in DFT.", "known_errors": "This kind of calculation missed its small check against measurements. In Si, r²SCAN binds neutral O 44% and neutral B 90% more strongly than measured, and neutral Au 53% more weakly, though measurements average over sites. A weaker check of sites, mostly against images of nitride alloys, passed with 9 of 10: in eight cases in GaN, AlN and diamond (four from one experiment) r²SCAN puts the solute on the observed side of the core, as its size alone would, and in GaN it picks the dislocation that gathers more Al, but not the one that gathers more Mg. Binding energies in other hosts, and the charge levels, are unchecked. In 15 repeats, a cell with 1.8 times the atoms changed r²SCAN's binding by 0.025 eV (3%) on average, and by up to 0.08 eV (20%) for a charged dopant in GaAs. In 5, a longer line changed it by 0.016 eV (1%) on average. In 29 random cases, two searches from different seeds, one twice as wide and neither with exchanges of atoms, gave main values within 0.05 eV in 25. For a vacancy and an interstitial in SiC they differed by 0.6 and 0.7 eV (19 and 66%). In 6 cases the energy at some charge differed by over 0.1 eV, so the other charges and the levels are less sure. On 67 bindings in 14 semiconductors, r²SCAN in VASP differed by 0.024 eV (2%) on average, and at most by 0.18 eV (43%), for Cu in InP. That leaves out five in which VASP ended in another spin state, and those in which it gave no value. In 58 tests of r²SCAN, PBEsol and RPBE on small cells, these settings gave forces within 0.5% of those at 600 eV with the default cores.", "doubts": ["Some of these results are doubtful; see the notes after them."], "charge": {"at_the_core": 0, "in_the_perfect_crystal": 1}, "binding_energy_eV": {"r²SCAN": 0.44, "HSE06": 0.36, "dielectric-dependent r²SCAN hybrid": 0.41}, "agreement": "All find attraction. They span 0.08 eV, or 20% of their mean size.", "by_charge": {"+1": {"r²SCAN at the core": "4 Ge at 2.68–2.91 Å, 0.0 μB", "r²SCAN in the perfect crystal": "4 Ge at 2.70 Å, 0.0 μB", "binding_eV": {"r²SCAN": 0.38, "HSE06": 0.35}}, "0": {"r²SCAN at the core": "4 Ge at 2.66–2.87 Å, 1.0 μB", "r²SCAN in the perfect crystal": "leaves electrons in a band"}, "−1": {"r²SCAN at the core": "4 Ge at 2.67–2.87 Å, 0.0 μB, but not stable while the clean core is neutral, so the core itself may hold these carriers", "r²SCAN in the perfect crystal": "leaves electrons in a band"}, "−3": {"r²SCAN at the core": "leaves electrons in a band", "r²SCAN in the perfect crystal": "not calculated"}}, "charge_levels": {"about": "Transitions between the charges that count, in eV above the perfect crystal's valence edge, so with no shallow, hydrogen-like ones. HSE06 has only the charges that r²SCAN makes stable in or near its gap, at the core or in the crystal. The core's are given only within the window in which the clean core stays neutral, as judged by the clean array's bands and by opening a bond to trap two carriers.", "r²SCAN": {"crystal's_gap": 0.34, "in_the_perfect_crystal": "none found", "window": [0.05, 0.15], "at_the_core": {"+1/0": 0.11}, "binding_eV_with_the_Fermi_level_at_the_window's_ends": [0.38, 0.42]}, "HSE06": {"crystal's_gap": 0.77, "in_the_perfect_crystal": "none found", "window": [0.17, 0.42], "at_the_core": {"+1/0": 0.36}, "binding_eV_with_the_Fermi_level_at_the_window's_ends": [0.35, 0.41]}}, "by_place": {"about": "r²SCAN's binding at each unlike place that it relaxed, with the charge +1 there and in the perfect crystal.", "columns": ["x from the core's middle (Å)", "y", "the clean site's volume (% over the crystal's)", "nearest atoms", "binding (eV)"], "rows": [[-0.8, 0.5, 5.3, "4 Ge at 2.68–2.91 Å", 0.38], [0.8, -0.5, 5.5, "4 Ge at 2.68–2.91 Å", 0.38], [-2.9, -0.3, 5.4, "4 Ge at 2.71–2.77 Å", 0.38], [0.7, -2.8, 5.5, "4 Ge at 2.71–2.77 Å", 0.37], [2.8, 2.7, 2.8, "4 Ge at 2.65–2.85 Å", 0.32], [1.4, 3.8, 2.8, "4 Ge at 2.63–2.80 Å", 0.16], [-4.3, 0.5, -3.3, "4 Ge at 2.66–2.75 Å", 0.05], [-9.8, -10.3, 0.3, "4 Ge at 2.70–2.71 Å", 0.04, "between the dislocations"]]}, "structures_in_r²SCAN": {"about": "Of the main states. Atoms are given in Å from the guest, with z along the line, and at the core y normal to {111}. The crystal's nearest neighbours are 2.46 Å apart. A Löwdin charge depends on its basis, and suits only a comparison of the two places.", "clean_core": {"period_ang": 8.03, "in_8.03_ang_of_line": {"rings_of_3_4_5_or_7_atoms": {"5": 4, "7": 8}, "atoms_without_their_four_usual_neighbours": {}}, "shortest_and_longest_bonds_ang": {"Ge–Ge": [2.4, 2.64]}, "least_and_greatest_bond_angle_deg": [92, 126]}, "at_the_core": {"ang_from_the_core's_middle": 3.9, "clean_site's_Voronoi_volume_percent_over_the_crystal's": 2.8, "clean_site's_neighbours": {"Ge": 4}, "electron's_potential_energy_at_the_clean_site_over_the_far_atoms'_eV": -0.01, "nearest_atoms": "4 Ge at 2.66–2.87 Å", "ang_off_its_site": 0.22, "host_atoms_that_moved_over_0.3_bonds": 0, "Lowdin_charge_e": 0.29, "moment_added_to_the_cell_muB": 1.0, "guest's_Hirshfeld_moment_muB": 0.04, "atoms": ["Bi 0.00 0.00 0.00", "Ge -1.30 0.99 -2.10", "Ge 2.49 1.04 -0.37", "Ge 0.12 -2.60 -1.00", "Ge -1.41 1.16 2.22", "Ge 1.23 -3.21 1.13", "Ge -3.59 0.22 -1.35", "Ge 3.53 0.16 1.64", "Ge -0.03 0.14 3.91", "Ge 0.19 -2.28 3.24", "Ge -1.24 3.46 -1.89", "Ge 0.00 0.11 -4.17", "Ge 2.30 3.48 -0.16", "Ge -3.68 -2.11 -0.42", "Ge 3.57 0.15 -2.44", "Ge -2.08 -3.32 -1.85", "Ge -1.26 3.58 2.18", "Ge 3.54 -2.29 1.24"]}, "in_the_perfect_crystal": {"nearest_atoms": "4 Ge at 2.70 Å", "ang_off_its_site": 0.0, "host_atoms_that_moved_over_0.3_bonds": 0, "Lowdin_charge_e": 0.35, "moment_added_to_the_cell_muB": 0.0, "charge_correction_eV": 0.05, "atoms": ["Bi 0.00 0.00 0.00", "Ge 1.28 -0.90 2.20", "Ge 1.28 -0.90 -2.20", "Ge 0.00 2.70 0.00", "Ge -2.54 -0.90 0.00", "Ge -0.01 0.01 -4.07", "Ge -0.01 0.01 4.07", "Ge -3.53 0.01 -2.05", "Ge -2.34 -3.34 0.00", "Ge -3.53 0.01 2.05", "Ge -1.18 3.32 -2.05", "Ge 1.18 -3.34 -2.03", "Ge -1.18 3.32 2.05", "Ge 1.18 -3.34 2.03", "Ge 3.54 0.01 -2.03", "Ge 2.37 3.32 0.00", "Ge 3.54 0.01 2.03"]}}, "notes_on_the_results": {"doubts": ["With the guest replaced by Ge again, the dislocation relaxed up to 0.40 eV below the clean cell in r²SCAN. In every method such a fall is taken off the binding of each state whose core has changed in that way, which the main one's hasn't. A state that is only about halfway there is unsure by the whole fall, and a level includes any difference between its two charges' falls.", "In r²SCAN the clean cell would itself take up charge at that Fermi level, so the neutral line isn't the true reference there.", "Our DFT code warned of gap_may_close in HSE06 and the dielectric-dependent r²SCAN hybrid."]}, "run_times": ["r²SCAN relaxation of the host alone in the dipole's cell, with a search for lower electronic states, in our DFT code (576 atoms): 391 s on 32 vCPUs (AMD EPYC).", "a search of a defect's sites and shapes, with the learned potential PET-MAD, 2 runs (576 atoms): 124 to 190 s each on 16 vCPUs (AMD EPYC).", "r²SCAN relaxation of the defect in the dipole's cell, with a search for lower electronic states, in our DFT code, 19 runs (576 atoms): 29 to 56 s each on one H100.", "relaxations with a learned potential, and not DFT, 7 runs (576 atoms): 4 to 10 s each on one shared H100.", "r²SCAN relaxation of the host after the guest has left, in the dipole's cell, with a search for lower electronic states, in our DFT code (576 atoms): 28 s on one H100.", "HSE06 single point of the defect in the dipole's cell, with a search for lower electronic states, in our DFT code, 4 runs (576 atoms): 50 to 59 s each on one H100.", "HSE06 single point of the host alone in the dipole's cell, with a search for lower electronic states, in our DFT code (576 atoms): 47 s on one H200.", "r²SCAN relaxation of carriers that the clean core traps, in the dipole's cell, with a search for lower electronic states, in our DFT code, 2 runs (576 atoms): 489 to 642 s each on 32 vCPUs (AMD EPYC).", "dielectric-dependent r²SCAN hybrid single point of the defect in the dipole's cell, with a search for lower electronic states, in our DFT code (576 atoms): 73 s on one H100.", "dielectric-dependent r²SCAN hybrid single point of the host alone in the dipole's cell, with a search for lower electronic states, in our DFT code (576 atoms): 63 s on one H100.", "r²SCAN relaxation of the host alone in the perfect supercell, with a search for lower electronic states, in our DFT code (576 atoms): 359 s on 32 vCPUs (AMD EPYC).", "r²SCAN relaxation of the defect in the perfect supercell, with a search for lower electronic states, in our DFT code, 3 runs (576 atoms): 479 to 975 s each on 32 vCPUs (AMD EPYC).", "HSE06 single point of the defect in the perfect supercell, with a search for lower electronic states, in our DFT code (576 atoms): 48 s on one H200.", "HSE06 single point of the host alone in the perfect supercell, with a search for lower electronic states, in our DFT code (576 atoms): 46 s on one H200.", "dielectric-dependent r²SCAN hybrid single point of the defect in the perfect supercell, with a search for lower electronic states, in our DFT code (576 atoms): 64 s on one H200.", "dielectric-dependent r²SCAN hybrid single point of the host alone in the perfect supercell, with a search for lower electronic states, in our DFT code (576 atoms): 62 s on one H200."]}